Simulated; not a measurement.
{"formula": "BaAu11Zn", "space_group": "C2/m", "property": "plasma frequency and Fermi velocity", "method": {"name": "r²SCAN", "program": "The DFT code and BoltzTraP2 26.3.1", "known_error": "In our tests on 28 metals, its plasma frequencies missed the measured ones by 13% in the median and were mostly too high, most of all in the magnets Fe and FeSn, at 1.7 and 2.6 times the measured."}, "notes": ["BoltzTraP2 interpolated the bands from 4993 irreducible k-points. The sums over the Fermi surface are at 300 K, without spin–orbit coupling. The plasma frequency is Drude's, unscreened. All electrons are taken to have one mean free path λ, which isn't calculated. Correlations that make electrons heavier are left out."], "values": {"plasma_frequency_eV": 4.91, "rms_fermi_velocity_1e5_m_per_s": 7.97, "resistivity_times_mean_free_path_1e-16_ohm_m2": 17.1, "lowest_plasma_frequency_eV": 4.47, "highest_plasma_frequency_eV": 5.23, "resistivity_times_mean_free_path_along_best_axis_1e-16_ohm_m2": 15.4, "resistivity_times_mean_free_path_along_worst_axis_1e-16_ohm_m2": 20.1}, "structure": {"cell": {"a": 5.518, "b": 13.129, "c": 7.314, "beta": 107.44}, "sites": [["Ba", "2a", 0, 0, 0], ["Au", "2c", 0, 0, 0.5], ["Au", "4e", 0.25, 0.25, 0], ["Au", "8j", 0.0869, 0.3908, 0.2342], ["Au", "8j", 0.1402, 0.1792, 0.3496], ["Zn", "2d", 0, 0.5, 0.5]], "relaxed_in": "r²SCAN", "starting_structure": "a calculated one from the Alexandria database"}, "ground_state": {"method": "r²SCAN", "program": "dft", "energy_above_hull_meV_per_atom": 14, "magnetic_order": "none"}, "notes_on_the_results": {"notes": ["The plasma frequency is 5.23 eV at 3° from [10−1], 5.00 along b and 4.47 at 14° from [101], with a root mean square of 4.91. On their own k-mesh, these sums have 0.28 states per eV and atom at the Fermi level.", "The resistivity times λ is 15.4 × 10⁻¹⁶ Ω m² at 6° from [10−1], 16.6 along b and 20.1 at 11° from [101], with a harmonic mean of 17.1."]}, "run_times": {"this_property": ["r²SCAN single point with band energies, 17 runs (13 atoms, 192 k-points): from 16 s (bands at 98 k-points) to 75 s (bands at 320 k-points) on 16 vCPUs, summing to 11 min.", "BoltzTraP2, band interpolation and Boltzmann transport, 4 runs (13 atoms, 5 bands): from 7 s (98 irreducible k-points) to 16 s (1,821 irreducible k-points) on 4 vCPUs (Intel Xeon), summing to 37 s.", "BoltzTraP2, band interpolation and Boltzmann transport (13 atoms, 5 bands, 4,993 irreducible k-points): 60 s on 32 vCPUs (AMD EPYC).", "Together these used 3.5 vCPU-hours."]}}